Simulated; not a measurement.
{"formula": "Zn2GeSiAs4", "space_group": "I-4", "property": "surface energy and band edges", "of": {"face": "(1 1 0)", "terminations": ["ZnSiAs2, with ZnGeAs2 at 1.99 Å beneath it as cut", "ZnGeAs2, with ZnSiAs2 at 1.99 Å beneath it as cut"]}, "method": {"name": "r²SCAN on a slab, with HSE06 for the band edges that are marked so", "program": "dft", "known_error": "In our tests on ten faces, ionisation energies were on average 0.4 eV off in HSE06 and 0.8 in r²SCAN, and up to 1.1 and 1.7 too low (MgO), and seven faces' affinities 0.3 and 0.4 eV off on average, and up to 0.9 and 1.2; the surface energy is untested."}, "notes": ["The band edges are the crystal's own, and leave out the face's states in the gap, which either side may hold.", "The cut breaks 4.5 Zn–As (2.45 Å), 2.3 Ge–As (2.44 Å) and 2.3 Si–As (2.37 Å) bonds per nm², for the two new faces together.", "The slab's two sides differ, so its energy and stress are their means, and any pair of numbers is in the order of the terminations.", "The slab is bare and stoichiometric. A learned potential (PET-OMat) chose its cut and starting positions, from which r²SCAN relaxed it, with its middle held. A reconstruction may have been missed."], "structure": {"cell": {"a": 5.64, "c": 11.061}, "sites": [["Zn", "2a", 0, 0, 0], ["Zn", "2c", 0, 0.5, 0.25], ["Ge", "2b", 0, 0, 0.5], ["Si", "2d", 0, 0.5, 0.75], ["As", "8g", 0.243, 0.2559, 0.6276]], "relaxed_in": "r²SCAN", "starting_structure": "a calculated one from the Open Quantum Materials Database", "slab": {"atoms": 40, "thickness_A": 19.9, "surface_cell": {"a": 6.82, "b": 6.82, "gamma": 108.4}}}, "values": {"mean_surface_energy_J_per_m2": 0.74, "ionisation_energy_eV": [5.17, 5.12], "electron_affinity_eV": [4.18, 4.12], "ionisation_energy_hse06_eV": [5.36, 5.3], "electron_affinity_hse06_eV": [3.95, 3.89], "empty_surface_states_below_conduction_bottom_eV": 0.44, "mean_tensile_surface_stress_averaged_over_directions_N_per_m": 0.8, "outer_atoms_move_out_from_slab_middle_A": [{"As": {"least": 0.11, "greatest": 0.37}, "Zn": -0.42, "Si": -0.46}, {"As": {"least": 0.11, "greatest": 0.34}, "Zn": -0.43, "Ge": -0.45}]}, "ground_state": {"method": "r²SCAN", "program": "dft", "energy_above_hull_meV_per_atom": 0, "magnetic_order": "none"}, "notes_on_the_results": {"notes": ["The remaining notes are on the crystal's structure and ground state.", "At its size, the gap in r²SCAN is typically 20 to 40% too narrow, by our tests, and can be under half the real one."]}, "run_times": {"this_property": ["The learned potential PET-OMat, first guess at the structure, which DFT may not use (8 atoms): 10 s on 4 vCPUs (AMD EPYC).", "The learned potential PET-OMat, screening and relaxations of candidate slabs, 3 runs (at most 128 atoms): from 56 s (1 face) to 3.6 min (14 faces) on 16 vCPUs (AMD EPYC), summing to 5.7 min.", "r²SCAN single point, 29 runs: from 16 s (16 atoms, 112 k-points) to 2.8 min (64 atoms, 49 k-points, cell with vacuum) on 16 vCPUs (AMD EPYC), summing to 29 min.", "r²SCAN single point, 6 runs: from 11 s (8 atoms, 63 k-points) to 38 s (24 atoms, 9 k-points, cell with vacuum) on 4 vCPUs (AMD EPYC), summing to 1.9 min.", "r²SCAN relaxation in a fixed cell, 9 runs (cell with vacuum): from 23 s (24 atoms, 9 k-points, 6 steps) to 88 s (32 atoms, 42 k-points, 5 steps) on 16 vCPUs (AMD EPYC), summing to 8.9 min.", "r²SCAN single point with band energies, 3 runs (cell with vacuum): from 91 s (40 atoms, 25 k-points, bands at 20 k-points) to 3.2 min (64 atoms, 15 k-points, bands at 22 k-points) on 16 vCPUs (AMD EPYC), summing to 6.4 min.", "r²SCAN single point with band energies, 2 runs (8 atoms, bands at 1 k-point): 10 s (4×4×4 k-mesh) and 11 s (5×5×5 k-mesh) on 4 vCPUs (AMD EPYC).", "HSE06 single point with band energies (8 atoms, 5×5×5 k-mesh, bands at 2 k-points): 30 s on 16 vCPUs (AMD EPYC).", "HSE06 single point, 4 runs (cell with vacuum): from 10 min (24 atoms, 9 k-points) to 1.8 h (48 atoms, 9 k-points) on 16 vCPUs (AMD EPYC), summing to 2.6 h.", "Together these used 55 vCPU-hours.", "These runs were for 6 cuts of its faces together."]}}